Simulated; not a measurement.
{"material": "amorphous SiO₂/largely crystalline HfO₂ with an oxide layer of Ce, at 3.6×10¹⁴ cations/cm²", "family": "thinner and thicker dipole layers between amorphous silica and largely crystalline hafnia", "design": {"dopant": "Ce", "codopant": null, "share": 50, "cations": 4}, "added_cations_1e14_per_cm2": {"Ce": 3.63}, "method": "Learned potentials made this structure. NEP89 quenched the two films, and PET-MAD relaxed them, and then, with every mass set to 25 u, melted the middle of the stack at 5000 K, held it at 3200 K for 4.5 ps, cooled it to 1400 K in 9 ps and then to 100 K, and relaxed it. r²SCAN at 500 eV (PAW, Γ point, dipole correction) then relaxed it for up to 12 steps, towards 0.12 eV/Å. Atoms tagged 0 stayed where the potentials put them, and those tagged 2 moved as one body. The undoped stacks' and crystalline oxides' values were calculated beforehand in the DFT code, with the same PAW files. A threshold shift is the vacuum step of a blank, which is the same stack with a layer of HfO₂, less this stack's. The blank's layer has as many cations as this one. What HSE06 adds to the blank is taken from a blank with eight. No cell was tested for whether bonds still join the silica to the hafnia.", "check_against_measurements": "At this dose the method failed its check. With La, Al and Y, mean shifts from the blank were 0.165 V off, where predicting no shift gives 0.166, though the three came out in the measured order. From the stack with no layer, which wasn't the check's zero, they were 0.05 V off. The measured values were interpolated or scaled from other doses, and the other elements and quantities are unchecked at this one. No measured shift was compared for Ce.", "limits": "There is no silicon channel, gate metal or fixed charge, and the layer was put at the interface by hand. The potentials have no explicit long-range electrostatics. PET-MAD's energies favour large dipoles more than r²SCAN's do, so it probably exaggerates differences between layers. The slab's free faces can set its gap. The melt's height is fixed by an assumed volume for each oxide, which the added thickness mostly repeats.", "note": "This is one small glass. Its step scatters from glass to glass by 0.6 to 1.2 V, depending on the layer, so only the mean of many is a prediction. A state's shares are as the DFT code divides it among the atoms, and another division would give other shares.", "zero_of_the_shifts": "The blank only adds HfO₂ to HfO₂, which should shift nothing, yet its vacuum step lies 0.21 ± 0.05 V from that of the stack with no layer, for an unknown cause. So the zero of these shifts is unsure by about that much, and those from the blank were mostly more negative than the measured ones.", "threshold_shift_of_all_cells_V": {"mean": -0.343, "standard_error": 0.061, "cells": 125, "mean_from_the_stack_with_no_layer": -0.133}, "r2SCAN": {"vacuum_step_hafnia_less_silica_eV": -2.042, "slab_gap_eV": 1.639, "highest_filled_state_shares": {"Si": 0.01, "O": 0.91, "Hf": 0.03, "Ce": 0.05}, "lowest_empty_state_shares": {"Si": 0.0, "O": 0.04, "Hf": 0.0, "Ce": 0.95}, "threshold_shift_V": 0.704, "largest_force_left_eV_per_angstrom": 0.111, "dopants": {"Ce": {"effective_coordination_number": 5.17, "oxygen_bond_angstrom": 2.233, "share_of_its_oxygens_on_Si": 0.48, "share_of_its_oxygens_on_Hf": 0.62}}, "Si_O_Si_bridges": 40, "oxygens_on_one_Si": 16, "O_O_bonds": 0}, "structure_from_the_learned_potentials": {"cell_angstrom": [10.5, 10.5, 28.0], "elements": "Si O O O O Si Si O O O Si O Si O O Si Si O Si Si O O O O O O O Si O O Si O O O O O O O Si O Si Si O O Si O Si O O O O Si O O O O Si O O O Si O O Si O O Si O O Si Si Si O O O O Hf O O Hf Hf O O O O O Hf O O O O O Hf O O O Hf O O O O O O Hf O O Hf Hf Hf O O O O O Hf O O Hf Hf Hf O O Hf O O Hf O O O O Hf Hf O O Hf O Hf O Hf Hf O Hf Hf O Ce O O O O O Ce Ce O O O Ce", "tags": "111110100100100011010101010011010011110010011010100100100001111001011011112111211211121112121122212211112122121221111112222221212122112222122222111111111111", "positions_angstrom": [[7.306, 3.77, 18.278], [7.154, 9.626, 12.206], [2.462, 8.452, 11.108], [3.922, 0.029, 15.248], [3.438, 2.037, 17.142], [1.683, 9.349, 5.881], [9.169, 6.85, 9.583], [3.358, 4.165, 8.476], [4.925, 0.256, 5.638], [8.488, 8.135, 10.305], [9.61, 0.079, 6.065], [5.833, 0.377, 8.105], [3.505, 1.892, 11.429], [0.012, 7.313, 8.757], [5.95, 8.423, 5.309], [5.747, 9.278, 8.375], [8.477, 1.956, 9.943], [2.682, 3.038, 12.151], [7.364, 8.308, 6.153], [6.487, 2.66, 12.203], [2.105, 6.207, 7.724], [9.376, 0.438, 13.99], [8.967, 1.576, 5.887], [0.093, 8.003, 18.988], [4.511, 8.769, 7.43], [6.071, 9.172, 9.952], [7.072, 8.589, 7.736], [4.584, 9.181, 5.835], [7.103, 1.737, 13.392], [2.903, 0.412, 11.776], [1.116, 0.447, 8.186], [5.034, 1.887, 12.058], [8.209, 4.13, 6.577], [3.106, 8.949, 5.158], [5.449, 5.681, 14.419], [9.507, 5.663, 10.621], [7.249, 2.568, 10.797], [5.99, 8.318, 14.434], [8.014, 2.541, 6.809], [8.266, 6.064, 8.477], [0.101, 9.9, 13.702], [0.682, 6.831, 7.352], [0.907, 7.991, 6.274], [0.425, 2.697, 15.664], [4.867, 7.183, 14.127], [1.533, 2.036, 8.171], [7.571, 9.454, 10.66], [8.243, 2.182, 8.381], [1.335, 4.807, 9.864], [2.145, 10.183, 7.192], [6.48, 2.259, 6.401], [1.767, 9.903, 11.166], [10.131, 0.107, 7.622], [10.202, 5.732, 6.696], [5.345, 8.826, 17.224], [7.892, 6.78, 5.984], [8.597, 5.654, 6.928], [3.987, 2.076, 7.211], [8.492, 9.428, 5.745], [9.802, 2.902, 10.212], [10.482, 4.347, 10.694], [3.528, 6.353, 10.116], [8.398, 0.323, 10.201], [5.31, 1.259, 6.842], [0.48, 10.253, 5.187], [3.59, 1.976, 9.819], [3.064, 2.584, 8.409], [1.292, 10.386, 9.692], [1.348, 0.03, 14.497], [2.675, 5.5, 9.044], [3.167, 7.074, 11.575], [6.896, 4.957, 14.067], [6.934, 0.267, 15.735], [1.859, 0.116, 17.136], [1.97, 9.284, 21.029], [8.96, 8.324, 16.874], [7.241, 9.513, 17.347], [4.462, 7.387, 12.535], [8.968, 9.284, 21.027], [3.384, 8.932, 16.493], [1.833, 6.696, 18.654], [3.72, 8.958, 22.842], [3.067, 3.317, 14.985], [0.482, 2.682, 18.45], [0.257, 0.205, 19.212], [1.965, 1.311, 20.827], [2.4, 1.434, 15.464], [0.107, 5.411, 19.117], [3.669, 5.637, 19.181], [5.469, 4.032, 21.027], [7.188, 7.848, 18.758], [8.97, 4.036, 21.031], [5.195, 7.159, 18.681], [9.141, 0.424, 17.209], [3.718, 1.265, 22.782], [0.218, 6.517, 22.792], [3.72, 10.397, 21.311], [1.915, 5.168, 17.261], [7.219, 6.516, 22.787], [1.97, 4.036, 21.026], [3.378, 8.061, 18.472], [3.626, 7.493, 15.136], [3.826, 0.248, 19.192], [5.269, 1.696, 18.86], [0.221, 3.706, 22.841], [7.386, 5.198, 19.043], [5.468, 7.811, 22.417], [0.218, 10.399, 21.312], [9.453, 6.852, 15.175], [7.217, 3.706, 22.843], [10.197, 8.432, 14.254], [0.218, 8.959, 22.84], [8.966, 1.312, 20.831], [3.746, 2.887, 19.304], [0.104, 4.274, 16.972], [7.464, 3.808, 15.066], [0.12, 4.089, 12.287], [9.222, 1.662, 18.79], [8.937, 6.802, 18.682], [8.968, 7.812, 22.418], [8.97, 6.563, 20.833], [3.72, 6.516, 22.789], [5.468, 2.56, 22.417], [5.466, 1.311, 20.831], [0.218, 1.266, 22.784], [2.207, 1.515, 18.752], [7.217, 8.957, 22.842], [5.281, 5.939, 17.18], [5.466, 6.559, 20.834], [8.013, 6.142, 14.063], [8.969, 2.56, 22.417], [1.968, 7.813, 22.421], [9.161, 5.786, 16.963], [7.307, 2.588, 19.389], [0.219, 5.151, 21.318], [5.47, 9.282, 21.025], [3.72, 5.149, 21.316], [7.219, 1.264, 22.788], [0.183, 9.414, 17.544], [7.219, 5.148, 21.316], [1.967, 6.563, 20.836], [1.969, 2.56, 22.413], [7.22, 10.398, 21.314], [3.718, 3.706, 22.841], [1.714, 4.395, 13.57], [2.226, 6.142, 12.473], [0.463, 9.849, 12.116], [7.045, 0.143, 18.979], [5.948, 3.272, 17.511], [8.67, 3.273, 17.47], [3.96, 4.328, 17.093], [5.906, 10.308, 13.782], [0.286, 5.396, 15.107], [6.533, 4.208, 12.65], [1.477, 8.006, 16.861], [8.544, 1.901, 15.175]]}, "structure_after_r2SCAN": {"cell_angstrom": [10.5, 10.5, 28.0], "elements": "Si O O O O Si Si O O O Si O Si O O Si Si O Si Si O O O O O O O Si O O Si O O O O O O O Si O Si Si O O Si O Si O O O O Si O O O O Si O O O Si O O Si O O Si O O Si Si Si O O O O Hf O O Hf Hf O O O O O Hf O O O O O Hf O O O Hf O O O O O O Hf O O Hf Hf Hf O O O O O Hf O O Hf Hf Hf O O Hf O O Hf O O O O Hf Hf O O Hf O Hf O Hf Hf O Hf Hf O Ce O O O O O Ce Ce O O O Ce", "tags": "111110100100100011010101010011010011110010011010100100100001111001011011112111211211121112121122212211112122121221111112222221212122112222122222111111111111", "positions_angstrom": [[7.462, 3.784, 18.113], [7.232, 9.627, 12.175], [2.58, 8.429, 11.002], [4.051, 0.06, 15.088], [3.619, 2.036, 16.996], [1.683, 9.349, 5.881], [9.175, 6.837, 9.576], [3.358, 4.165, 8.476], [4.925, 0.256, 5.638], [8.502, 8.12, 10.297], [9.61, 0.079, 6.065], [5.833, 0.377, 8.105], [3.551, 1.844, 11.412], [0.012, 7.313, 8.757], [5.95, 8.423, 5.309], [5.747, 9.278, 8.375], [8.511, 1.943, 9.922], [2.66, 2.904, 12.189], [7.364, 8.308, 6.153], [6.531, 2.676, 12.144], [2.105, 6.207, 7.724], [9.478, 0.458, 13.846], [8.967, 1.576, 5.887], [0.251, 8.019, 18.822], [4.511, 8.769, 7.43], [6.089, 9.181, 9.953], [7.072, 8.589, 7.736], [4.584, 9.181, 5.835], [7.196, 1.772, 13.314], [3.032, 0.331, 11.731], [1.116, 0.447, 8.186], [5.077, 1.906, 12.048], [8.209, 4.13, 6.577], [3.106, 8.949, 5.158], [5.558, 5.701, 14.343], [9.514, 5.652, 10.621], [7.262, 2.562, 10.736], [6.135, 8.335, 14.366], [8.014, 2.541, 6.809], [8.266, 6.064, 8.477], [0.213, 9.917, 13.625], [0.682, 6.831, 7.352], [0.907, 7.991, 6.274], [0.586, 2.735, 15.519], [5.004, 7.214, 14.052], [1.533, 2.036, 8.171], [7.608, 9.45, 10.618], [8.243, 2.182, 8.381], [1.349, 4.813, 9.882], [2.145, 10.183, 7.192], [6.48, 2.259, 6.401], [1.871, 9.863, 11.106], [10.131, 0.107, 7.622], [10.202, 5.732, 6.696], [5.492, 8.887, 17.11], [7.892, 6.78, 5.984], [8.597, 5.654, 6.928], [3.987, 2.076, 7.211], [8.492, 9.428, 5.745], [9.832, 2.884, 10.216], [10.491, 4.341, 10.69], [3.604, 6.302, 10.094], [8.442, 0.314, 10.177], [5.31, 1.259, 6.842], [0.48, 10.253, 5.187], [3.614, 1.984, 9.814], [3.064, 2.584, 8.409], [1.339, 10.384, 9.677], [1.45, 0.078, 14.407], [2.675, 5.5, 9.044], [3.274, 7.07, 11.522], [6.996, 4.992, 13.946], [7.053, 0.348, 15.646], [2.015, 0.15, 16.983], [2.132, 9.289, 20.855], [9.096, 8.326, 16.741], [7.395, 9.526, 17.199], [4.584, 7.392, 12.463], [9.131, 9.289, 20.854], [3.529, 8.987, 16.394], [2.002, 6.719, 18.488], [3.882, 8.963, 22.668], [3.24, 3.396, 14.928], [0.634, 2.69, 18.288], [0.403, 0.211, 19.039], [2.128, 1.316, 20.654], [2.547, 1.484, 15.33], [0.266, 5.419, 18.936], [3.834, 5.658, 19.006], [5.631, 4.037, 20.854], [7.342, 7.882, 18.626], [9.132, 4.041, 20.857], [5.355, 7.187, 18.539], [9.314, 0.442, 17.017], [3.881, 1.27, 22.608], [0.38, 6.522, 22.618], [3.883, 10.402, 21.137], [2.077, 5.194, 17.092], [7.382, 6.521, 22.613], [2.133, 4.041, 20.852], [3.536, 8.091, 18.351], [3.768, 7.532, 15.056], [3.986, 0.27, 19.023], [5.416, 1.722, 18.695], [0.384, 3.711, 22.667], [7.559, 5.207, 18.884], [5.631, 7.817, 22.244], [0.38, 10.404, 21.138], [9.533, 6.859, 15.05], [7.38, 3.711, 22.669], [10.313, 8.472, 14.23], [0.381, 8.965, 22.667], [9.129, 1.317, 20.657], [3.902, 2.917, 19.142], [0.258, 4.318, 16.86], [7.595, 3.862, 14.941], [0.146, 4.098, 12.285], [9.358, 1.654, 18.618], [9.086, 6.833, 18.533], [9.131, 7.817, 22.244], [9.133, 6.568, 20.66], [3.883, 6.521, 22.616], [5.631, 2.565, 22.243], [5.629, 1.316, 20.657], [0.381, 1.271, 22.61], [2.359, 1.543, 18.597], [7.38, 8.962, 22.668], [5.483, 5.974, 17.045], [5.629, 6.564, 20.66], [8.108, 6.176, 13.9], [9.132, 2.566, 22.243], [2.13, 7.818, 22.248], [9.277, 5.797, 16.825], [7.456, 2.619, 19.241], [0.382, 5.156, 21.145], [5.632, 9.287, 20.852], [3.882, 5.155, 21.142], [7.382, 1.27, 22.614], [0.334, 9.425, 17.374], [7.382, 5.153, 21.142], [2.13, 6.568, 20.663], [2.132, 2.566, 22.24], [7.383, 10.404, 21.14], [3.881, 3.712, 22.668], [1.796, 4.421, 13.507], [2.314, 6.187, 12.447], [0.575, 9.789, 12.055], [7.261, 0.178, 18.814], [6.114, 3.278, 17.341], [8.824, 3.277, 17.31], [4.133, 4.357, 16.913], [5.993, 10.34, 13.716], [0.384, 5.43, 14.992], [6.574, 4.233, 12.556], [1.656, 8.033, 16.728], [8.684, 1.944, 15.038]]}, "run_times": ["melt and quench of 2 cells with the learned potential PET-MAD, 64 runs (156 atoms): 2,606 to 5,207 s each on 4 vCPUs (AMD EPYC, Intel Xeon).", "r²SCAN relaxation, 128 runs (156 atoms): 310 to 4,120 s each on 16 vCPUs (AMD EPYC, Intel Xeon).", "HSE06 single point, 4 runs (156 atoms): 414 to 1,351 s each on 16 vCPUs (AMD EPYC)."]}